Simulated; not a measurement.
{"formula": "YNi2Sn", "space_group": "Pmma", "property": "Bader charges", "method": {"name": "r²SCAN, with Bader's analysis of the density", "program": "our DFT code", "known_error": "In our tests on over 100 crystals, our DFT code's and VASP's mean charges of an element differed by 0.01 e in the median, and by about 0.3 e at most, in perchlorates, where our DFT code's match a calculation with all the electrons."}, "notes": ["Sites are numbered by element in the order of the structure's list, and are given only where an element's atoms differ by 0.05 e or more.", "A Bader charge is not an oxidation state: in a salt it's usually smaller, and in an alloy it also counts how the atoms share the space.", "Our own script averages the atoms' charges, and gives any maximum of the density on a bond between two like atoms of a non-metal or metalloid to those atoms.", "Electrons between the atoms, as in an electride, count as an atom's unless the density has a maximum there.", "The values leave out spin–orbit coupling."], "caution": "The crystal's structure or ground state is in some doubt; see the notes after the results.", "values": {"mean_charges_e": {"Y": 1.63, "Ni": -0.55, "Sn": -0.54}, "charges_of_unlike_sites_e": {"Ni1": -0.49, "Ni2": -0.61}, "mean_basin_volumes_Å3": {"Y": 15.7, "Ni": 14.3, "Sn": 27.1}}, "structure": {"cell": {"a": 5.146, "b": 4.03, "c": 6.888}, "sites": [["Y", "2e", 0.25, 0, 0.2698], ["Ni", "2b", 0, 0.5, 0], ["Ni", "2e", 0.25, 0, 0.8834], ["Sn", "2f", 0.25, 0.5, 0.6608]], "relaxed_in": "r²SCAN", "starting_structure": "a calculated one from the Alexandria database"}, "ground_state": {"method": "r²SCAN", "program": "our DFT code", "energy_above_hull_meV_per_atom": 38, "magnetic_order": "none"}, "notes_on_the_results": {"notes": ["The remaining notes are on the crystal's structure and ground state.", "Another structure of this formula, one built by analogy with a form of YPt₂Sn, in space group P6_3/mmc, lies 8 meV per atom below the crystal."]}, "run_times": {"this_property": ["Our DFT code, r²SCAN single point with Bader charges (8 atoms, 630 k-points): 41 s on 4 vCPUs (AMD EPYC)."]}}